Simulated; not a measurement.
{"formula": "Ni2FeGa", "space_group": "I4/mmm", "property": "electric field gradients and quadrupole couplings", "method": {"name": "r²SCAN", "program": "our DFT code", "known_error": "In our tests on 74 crystals, none a known magnet or with a U, 83 quadrupole couplings lay typically 10% from the measured ones, but small ones can be far off, and in four salts with nearly degenerate d orbitals Fe's Mössbauer splittings were mostly 1.6 to 3 times too large."}, "notes": ["The gradients are for atoms at rest. Vzz is the tensor's principal value of largest size. A coupling is the size of eQVzz/h, for the isotope's tabulated quadrupole moment Q (Stone, IAEA, INDC(NDS)-0833, 2021).", "The gradient at Ni is less sure than the known error says. In our repeats of gradients over 0.3 × 10²¹ V/m² that passed our other checks, our DFT code's and VASP's sizes differed by over a quarter at 17 of 48 sites of Ni and 12 of 44 of Ir, against 4% of all others.", "The gradients are those of the magnetic state, whose order, uneven filling of the orbitals or slight distortion can give a site a gradient or an asymmetry that the structure's symmetry forbids. Where it makes a site's atoms differ, the largest is given. An NQR line leaves out the hyperfine field of that order, which would split it.", "The remaining notes are on the crystal's structure and ground state.", "r²SCAN puts the magnetic metals Cr, Fe and Co too low in energy beside many of their compounds, so one that has been made can seem unstable, most of all where that element is among its competing phases.", "r²SCAN can give a metal moments that are too large, or that the real one lacks, and can choose the wrong order."], "caution": "Some of these results are doubtful; see the notes after them.", "structure": {"cell": {"a": 3.804, "c": 6.445}, "sites": [["Ni", "4d", 0, 0.5, 0.25], ["Fe", "2a", 0, 0, 0], ["Ga", "2b", 0, 0, 0.5]], "relaxed_in": "r²SCAN", "starting_structure": "a calculated one from the Alexandria database"}, "values": {"sites": {"Ni": {"Vzz_1e21_V_per_m2": -0.75, "asymmetry": 0.0, "isotope": "61Ni", "quadrupole_coupling_size_MHz": 2.92, "highest_NQR_line_MHz": 1.46}, "Fe": {"Vzz_1e21_V_per_m2": -0.87, "asymmetry": 0.0}, "Ga": {"Vzz_1e21_V_per_m2": 1.11, "asymmetry": 0.0, "Vzz_axis": "along c", "isotope": "69Ga", "quadrupole_coupling_size_MHz": 4.6, "highest_NQR_line_MHz": 2.3}}}, "ground_state": {"method": "r²SCAN", "program": "our DFT code", "energy_above_hull_meV_per_atom": 24, "magnetic_order": "ferromagnetic"}, "notes_on_the_results": {"notes": ["By Löwdin's projections, Ga's p orbital along the axis of Vzz holds 0.99 electrons, and the two across it 0.99 each on average. These counts move charge from anions to cations, so they compare only between sites with like neighbours, and to about 0.03 electron. In our tests an imbalance of under 0.2 electron followed the gradient poorly.", "At Ni and Fe, a coarser mesh of k-points may change the gradient by up to a quarter, or by 0.04 × 10²¹ V/m² where it is small."]}, "run_times": {"this_property": ["Our DFT code, r²SCAN single point with electric field gradients, 2 runs (4 atoms, spin-polarised): 44 s (8,100 k-points) and 1.9 min (21,600 k-points) on 16 vCPUs.", "Our DFT code, r²SCAN single point (4 atoms, 4,500 k-points, spin-polarised): 92 s on 4 vCPUs (AMD EPYC).", "Together these used 48 vCPU-minutes."]}}